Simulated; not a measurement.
{"formula": "Sr3Hf2VO9", "space_group": "C2/m", "property": "magnetic ordering temperature, exchange couplings and magnons", "method": {"name": "r²SCAN+U (U = 1 eV on V) fit to collinear orders' energies, with a classical Monte Carlo", "program": "The DFT code and UppASD 6.0.2", "known_error": "On oxides and fluorides with a U it was mostly too low, and came within a quarter of the measured ordering temperature for 7 of 9 in our first test but only 1 of 11 in a second, where it gave 0.1 to 2 times the measured one, and it was far too high for a ferromagnetic iodide."}, "notes": ["These values belong to the calculated collinear order, which may well not be the real one, and another order would have others.", "The couplings are from the energies of collinear orders, with the relaxed crystal held. 21 runs were made, in cells of up to 60 atoms. The k-meshes have 12 to 24 points.", "The model leaves out anisotropy, which can hold a collinear order against a small gain.", "The Curie–Weiss temperature is much rougher than an ordering temperature, and can have the wrong sign where couplings compete.", "A coupling's neighbours are the number of such pairs that an atom of its first site has, on average.", "With the same couplings, quantum spins S would have mean-field and Curie–Weiss temperatures (S + 1)/S times as large as these classical ones.", "With a U the couplings and magnons may still be too strong. Classical spins order too low, which can hide that in the temperature.", "The values leave out spin–orbit coupling.", "The remaining notes are on the crystal's structure and ground state.", "r²SCAN+U can choose the wrong magnetic order, or give one to a crystal that really has none.", "A U can give moments to a compound with one d electron that really has none, as it does the metal SrVO₃, and VO₂, whose ions really pair.", "With a U, an order of the d orbitals can distort a crystal far more than it really does."], "caution": "Some of these results are doubtful; see the notes after them.", "structure": {"cell": {"a": 9.811, "b": 5.729, "c": 6.98, "beta": 91.06}, "sites": [["Sr", "2a", 0, 0, 0], ["Sr", "4i", 0.3338, 0, 0.3355], ["Hf", "4i", 0.3313, 0, 0.8251], ["V", "2c", 0, 0, 0.5], ["O", "2b", 0, 0.5, 0], ["O", "4e", 0.25, 0.25, 0], ["O", "4i", 0.143, 0, 0.6767], ["O", "8j", 0.0948, 0.2451, 0.3509]], "relaxed_in": "r²SCAN+U (U = 1 eV on V)", "starting_structure": "a calculated one from the Alexandria database"}, "values": {"neel_temperature_K": null, "mean_field_temperature_K": null, "curie_weiss_temperature_K": -25, "model_keeps_the_order": false, "magnon_bandwidth_meV": null, "mean_spins_with_what_they_induce_μB": {"V": 1.0}, "chief_couplings": [{"pair": "V–V", "distance_Å": 5.68, "neighbours": 2, "spins": "opposed", "J_meV": 0.05}, {"pair": "V–V", "distance_Å": 5.68, "neighbours": 2, "spins": "parallel", "J_meV": 0.03}, {"pair": "V–V", "distance_Å": 5.73, "neighbours": 2, "spins": "opposed", "J_meV": -3.08}, {"pair": "V–V", "distance_Å": 8.93, "neighbours": 2, "spins": "opposed", "J_meV": -0.12}, {"pair": "V–V", "distance_Å": 9.07, "neighbours": 2, "spins": "parallel", "J_meV": -0.11}]}, "ground_state": {"method": "r²SCAN+U", "program": "dft", "energy_above_hull_meV_per_atom": 34, "magnetic_order": "antiferromagnetic"}, "notes_on_the_results": {"notes": ["They are fitted to E = −Σ J e·e over pairs of unit vectors, so a positive J favours parallel spins. There are 9 couplings, out to 9.1 Å, which take in those of longer bonds. Of the couplings, 4 are too small to tell from none, and taken as none. The fit has no separate term for one bond within that reach, at 9.07 Å, so its coupling is either missing or taken in by others. The fit misses the energies by 0.02 meV per spin, where those energies span 6.5 meV per spin.", "All of one atom's couplings add up to: V +6.14 meV. In such a sum each counts as positive where it favours this order. In the model, parallel spins lie 6.3 meV per spin above this order, with the structure held.", "Cooled in UppASD, the model ends in a spiral or canted state, 0.24 meV per spin below this order. That gain is 7.2% of the cooled state's energy. In that state the V–V pairs at 5.68 Å that are opposed in this order have a mean cosine of 0.00, and the V–V pairs at 9.07 Å that are parallel in this order have a mean cosine of −1.00.", "In a classical Monte Carlo (UppASD) the cooled state orders at 8.8 K, against 25 K in mean field. Since that state isn't the collinear order that was calculated, neither of its temperatures is given as a value.", "The remaining notes are on the crystal's structure and ground state.", "The crystal's relaxation began in space group P-3m1 with 15 atoms in the primitive cell, and didn't keep that symmetry."]}, "run_times": {"this_property": ["r²SCAN+U single point, 21 runs (spin-polarised): from 18 s (30 atoms, 24 k-points) to 60 s (60 atoms, 16 k-points) on 16 vCPUs (AMD EPYC), summing to 15 min.", "UppASD, classical Heisenberg Monte Carlo temperature scan with the model's ground state (2 spins and 10 couplings per cell, supercells of some thousands of spins): 54 s on 16 vCPUs (AMD EPYC).", "Together these used 4.3 vCPU-hours."]}}